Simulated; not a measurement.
{"film": "amorphous Ga–Zn oxide (Ga:Zn = 2:1)", "defect": "an oxygen vacancy", "method": "Plane-wave PAW DFT in VASP 6.6.1, with the potentials In_d, Ga_d_GW, Zn, O and H, at 450 eV, in a periodic amorphous cell of about 72 metal atoms, made self-consistent at the one k-point (¼, ¼, ¼). Each run begins with a rough one in PBEsol, which in a charged cell gives a BRMIX warning, as it starts from neutral atoms. Every run is a single point at a structure that r²SCAN relaxed in our DFT code, in a cell that a learned potential had quenched. A defect's structure is a minimum from a search about one site. It needn't be the lowest there, nor its charge the stable one. The cell has one defect for about 100 O, and a uniform background cancels any charge. Its O are matched to the perfect film's by the least movement, which also names any vacant site, and a distance from the defect is from the nearest of that site and its H. The O K edge is the absorption of X-rays by one O's 1s electron, in the dipole approximation, as the mean of three polarisations. The cell is made self-consistent, without spin, with a whole 1s electron or half of one taken from that O and from the cell, in the meta-GGA r²SCAN or LAK. With that density held, the empty levels are found at four special k-points. A line's energy is its level, plus the cost in total energy of the whole hole in the same functional, plus one constant for each method, which puts crystalline ZnO's highest peak at 537.6 eV, the median of seven published spectra, which span 1.1 eV. Lines are Gaussians, 1 eV wide at half height, and there are no vibrations or excitations of a second electron. Everything is for 528 to 548 eV. The edge is where the cross-section first reaches 0.25 Mb, the mean energy is weighted by it, and a peak is a maximum that stands out by 3% of the highest. An initial-state shift is the depth of r²SCAN's 1s level with no hole, less the mean in the perfect cell. For that, the levels of the half of the atoms that lie furthest from the defect are aligned with the perfect cell's. The O is the hydroxyl's, or at a vacancy the one within 4 Å whose level the vacancy changes most, up or down. It's compared with the O at the same site of the perfect film. A film's spectrum would be the mean over all its O. The initial-state shifts aren't corrected for the charged defect's periodic images or background. In, Ga and Zn count as bonded to O within 2.65, 2.35 and 2.5 Å, and to H within 2.45, 2.2 and 2.25, and H to O within 1.3.", "film's_making": "The film is modelled by 8 cubic, periodic and stoichiometric cells of 168 atoms, with no surface and no hydrogen of their own. A learned potential cooled each from a melt, at 10 K/ps from 1,900 to 700 K, at no pressure. r²SCAN relaxed the cells to zero pressure, though a cube keeps a shear stress of about 1 GPa, and aged them: it put a vacancy (neutral, and +2) or a proton at each O, or a hydride beside each metal atom, relaxed, undid that and relaxed again, and kept any form that was over 0.04 eV lower with no O–O or metal–metal bond. A wider search can still find lower ones. A sputtered or ALD film isn't made so, and its structure may differ.", "known_errors": "At three sites in r²SCAN with a whole hole, a 3×3×3 mesh in place of the four k-points changed the cross-section by 1% on average, and moved the edge and peaks by at most 0.1 eV, though a faint peak can come or go. No larger cell was tried, and no second code has repeated a spectrum.", "lab_check": "Six measured peaks of crystalline β-Ga₂O₃, In₂O₃ and Mg(OH)₂ were compared with our nearest ones. On the scale that we had fixed beforehand, from the highest peaks of ZnO and MgO, r²SCAN's with a whole hole were 1.0 eV off on average, or 30% of the peaks' spacing, which misses our bar of 15%. That matched different peaks of MgO, so after seeing the spectra we set the scale here on ZnO alone. On it the miss is 0.5 eV (15%) with a whole hole in either functional, which is no fresh test. Half a hole does as well on the oxides, but gives no separate first peak in the hydroxide. The heights weren't checked, and we found no measured spectrum of a film like these or of a defect.", "series": "O K edges: oxygen vacancies in amorphous Ga–Zn oxide (Ga:Zn = 2:1)", "cell": {"name": "cell 6, site 79, from a later search", "atoms_with_no_defect": "Ga48 Zn24 O96", "side_Å": 12.84, "film's_density_g/cm³": 5.08}, "charge": "+2", "metals_about_the_vacant_site_in_the_perfect_film": "Ga2Zn", "atoms_within_4_Å_of_the_defect_or_described_below,_by_their_numbers_in_this_cell,_xyz_in_Å": "the vacant site: 0.00 0.00 0.00; O 96: -0.71 -1.35 -0.71; Ga 26: -1.41 -0.79 1.01; Ga 20: 1.06 -1.47 -1.11; O 145: -0.30 0.03 2.18; Zn 61: 1.26 1.15 1.81; O 142: 2.32 -0.31 1.19; O 86: 2.28 -0.15 -1.43; O 101: -0.81 1.30 -2.87; O 103: -1.27 -2.48 1.75; O 160: -2.92 -0.22 -1.59; O 109: -3.07 -0.13 1.33; Ga 35: -2.00 -1.71 -2.13; O 106: 1.73 -2.92 -0.05; Ga 36: 3.40 0.65 -0.02; O 159: -2.34 2.57 -0.57; O 158: 2.66 2.35 -0.02; Ga 38: -2.50 1.61 -2.16; Ga 21: 2.61 -2.10 1.52; O 121: 1.64 -2.28 -2.76", "O": "atom 96", "is": "the most changed O within 4 Å", "neighbours_(and_how_many_O_each_metal_has)": "Ga at 1.82 Å (4 O), Ga at 1.94 Å (4 O), Ga at 1.95 Å (4 O)", "from_the_defect_Å": 1.69, "in_the_perfect_film": "Ga at 1.82 Å (4 O), Ga at 1.88 Å (4 O), Zn at 1.99 Å (4 O)", "moved_from_there_Å": 1.42, "initial-state_shift_in_r²SCAN_eV": 1.25, "of_which_the_change_from_the_perfect_film_eV": 1.43, "absorption_in_the_perfect_film": {"cross-section_in_Mb_at_every_0.5_eV_from_528_eV": {"r²SCAN, whole hole": "0.00 0.00 0.00 0.00 0.00 0.00 0.01 0.04 0.10 0.29 0.74 1.24 1.28 0.96 0.72 0.59 0.51 0.47 0.46 0.50 0.55 0.57 0.64 0.75 0.78 0.69 0.62 0.62 0.64 0.65 0.62 0.59 0.56 0.54 0.50 0.45 0.44 0.43 0.42 0.42 0.44", "r²SCAN, half a hole": "0.00 0.00 0.00 0.00 0.00 0.00 0.02 0.05 0.13 0.27 0.54 0.94 1.24 1.15 0.93 0.74 0.62 0.56 0.53 0.56 0.58 0.61 0.69 0.80 0.85 0.81 0.75 0.74 0.77 0.75 0.73 0.74 0.75 0.70 0.61 0.54 0.54 0.54 0.53 0.54 0.52", "LAK, whole hole": "0.00 0.00 0.00 0.00 0.00 0.00 0.01 0.04 0.13 0.37 0.88 1.27 1.16 0.85 0.65 0.54 0.48 0.44 0.43 0.47 0.52 0.55 0.63 0.73 0.75 0.67 0.60 0.61 0.64 0.65 0.60 0.55 0.54 0.52 0.48 0.44 0.43 0.43 0.41 0.42 0.43"}, "peaks_in_eV_(and_Mb)": {"r²SCAN, whole hole": "533.7 (1.34), 539.9 (0.79), 542.4 (0.65)", "r²SCAN, half a hole": "534.1 (1.25), 540.0 (0.85), 542.0 (0.77)", "LAK, whole hole": "533.6 (1.29), 539.8 (0.76), 542.3 (0.65)"}, "edge_eV": {"r²SCAN, whole hole": 532.43, "r²SCAN, half a hole": 532.44, "LAK, whole hole": 532.31}, "mean_energy_eV": {"r²SCAN, whole hole": 539.33, "r²SCAN, half a hole": 539.71, "LAK, whole hole": 539.29}}, "absorption_with_the_defect": {"cross-section_in_Mb_at_every_0.5_eV_from_528_eV": {"r²SCAN, whole hole": "0.00 0.00 0.00 0.00 0.00 0.00 0.00 0.01 0.04 0.10 0.20 0.68 1.48 1.71 1.46 1.10 0.80 0.72 0.78 0.79 0.71 0.55 0.43 0.39 0.47 0.54 0.49 0.40 0.34 0.32 0.32 0.34 0.36 0.39 0.41 0.40 0.39 0.40 0.42 0.41 0.41", "r²SCAN, half a hole": "0.00 0.00 0.00 0.00 0.00 0.00 0.00 0.00 0.03 0.08 0.19 0.46 0.84 1.15 1.45 1.54 1.30 1.12 1.10 1.08 0.95 0.72 0.54 0.53 0.62 0.67 0.60 0.49 0.44 0.42 0.41 0.42 0.43 0.46 0.47 0.44 0.44 0.45 0.46 0.46 0.45", "LAK, whole hole": "0.00 0.00 0.00 0.00 0.00 0.00 0.00 0.01 0.06 0.11 0.27 0.88 1.52 1.57 1.32 0.97 0.75 0.76 0.80 0.76 0.68 0.51 0.39 0.39 0.46 0.50 0.46 0.38 0.33 0.32 0.31 0.33 0.35 0.37 0.40 0.40 0.38 0.39 0.40 0.40 0.40"}, "peaks_in_eV_(and_Mb)": {"r²SCAN, whole hole": "534.4 (1.72), 537.2 (0.80), 540.5 (0.54)", "r²SCAN, half a hole": "535.3 (1.56), 540.5 (0.67)", "LAK, whole hole": "534.2 (1.61), 536.9 (0.80), 540.5 (0.50)"}, "edge_eV": {"r²SCAN, whole hole": 533.09, "r²SCAN, half a hole": 533.15, "LAK, whole hole": 532.97}, "mean_energy_eV": {"r²SCAN, whole hole": 538.64, "r²SCAN, half a hole": 539.01, "LAK, whole hole": 538.58}}, "change_from_the_perfect_film_eV": {"edge": {"r²SCAN, whole hole": 0.66, "r²SCAN, half a hole": 0.71, "LAK, whole hole": 0.66}, "mean energy": {"r²SCAN, whole hole": -0.68, "r²SCAN, half a hole": -0.69, "LAK, whole hole": -0.71}}, "run_times": ["r²SCAN ground state, with core levels and field gradients, in VASP, 2 runs (167 to 168 atoms): 411 to 492 s each on 16 vCPUs (AMD EPYC, Intel Xeon).", "r²SCAN single point with a core hole, and its absorption at that density, in VASP, 2 runs (167 to 168 atoms): 2,096 to 2,168 s each on 16 vCPUs (AMD EPYC).", "r²SCAN single point with half a core hole, and its absorption at that density, in VASP, 2 runs (167 to 168 atoms): 1,668 to 2,114 s each on 16 vCPUs (AMD EPYC).", "LAK single point with a core hole, and its absorption at that density, in VASP, 2 runs (167 to 168 atoms): 1,852 to 2,198 s each on 16 vCPUs (AMD EPYC, Intel Xeon).", "LAK ground state, with core levels and field gradients, in VASP, 2 runs (167 to 168 atoms): 666 to 827 s each on 16 vCPUs (AMD EPYC, Intel Xeon)."]}